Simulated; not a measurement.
{"formula": "Nb6FeRu", "space_group": "I4/mmm", "property": "electric field gradients and quadrupole couplings", "method": {"name": "r²SCAN", "program": "dft", "known_error": "In our tests on 74 crystals, none a known magnet or with a U, 83 quadrupole couplings lay typically 10% from the measured ones, but small ones can be far off, and in four salts with nearly degenerate d orbitals Fe's Mössbauer splittings were mostly 1.6 to 3 times too large."}, "notes": ["The gradients are for atoms at rest. Vzz is the tensor's principal value of largest size. A coupling is the size of eQVzz/h, for the isotope's tabulated quadrupole moment Q (Stone, IAEA, INDC(NDS)-0833, 2021). A site's number counts its element's sites in the structure's order.", "The gradients are those of the magnetic state, whose order, uneven filling of the orbitals or slight distortion can give a site a gradient or an asymmetry that the structure's symmetry forbids. Where it makes a site's atoms differ, the largest is given. An NQR line leaves out the hyperfine field of that order, which would split it.", "The remaining notes are on the crystal's structure and ground state.", "r²SCAN puts the magnetic metals Cr, Fe and Co too low in energy beside many of their compounds, so one that has been made can seem unstable, most of all where that element is among its competing phases.", "r²SCAN can give a metal moments that are too large, or that the real one lacks, and can choose the wrong order."], "caution": "Some of these results are doubtful; see the notes after them.", "values": {"sites": {"Nb1": {"Vzz_1e21_V_per_m2": 6.0, "asymmetry": 0.0, "Vzz_axis": "along c", "isotope": "93Nb", "quadrupole_coupling_size_MHz": 46.4, "highest_NQR_line_MHz": 7.74}, "Nb2": {"Vzz_1e21_V_per_m2": 1.52, "asymmetry": 0.44, "Vzz_axis": "along c", "isotope": "93Nb", "quadrupole_coupling_size_MHz": 11.7, "highest_NQR_line_MHz": 1.93}, "Fe": {"Vzz_1e21_V_per_m2": -4.28, "asymmetry": 0.0}, "Ru": {"Vzz_1e21_V_per_m2": -7.85, "asymmetry": 0.0, "isotope": "101Ru", "quadrupole_coupling_size_MHz": 87.4, "highest_NQR_line_MHz": 26.2}}}, "structure": {"cell": {"a": 4.56, "c": 12.836}, "sites": [["Nb", "4e", 0, 0, 0.2488], ["Nb", "8g", 0, 0.5, 0.1206], ["Fe", "2a", 0, 0, 0], ["Ru", "2b", 0, 0, 0.5]], "relaxed_in": "r²SCAN", "starting_structure": "a calculated one from the Alexandria database"}, "ground_state": {"method": "r²SCAN", "program": "dft", "energy_above_hull_meV_per_atom": 56, "magnetic_order": "antiferromagnetic"}, "notes_on_the_results": {"notes": ["At Nb2, a coarser mesh of k-points changes the gradient by 6%.", "By Löwdin's projections, Nb1's d orbitals hold 4.39 electrons, and dxy + dx²−y² − (dxz + dyz)/2 − dz² is +0.03, with z along the axis of Vzz; Nb2's d orbitals hold 4.30 electrons, and dxy + dx²−y² − (dxz + dyz)/2 − dz² is +0.01, with z along the axis of Vzz. These counts move charge from anions to cations, so they compare only between sites with like neighbours, and to about 0.03 electron. A positive imbalance makes Vzz more positive, but uneven p orbitals, which aren't counted, often outweigh it.", "At Fe and Ru, a coarser mesh of k-points may change the gradient by up to a quarter, or by 0.04 × 10²¹ V/m² where it is small."]}, "run_times": {"this_property": ["r²SCAN single point with electric field gradients, 2 runs (16 atoms, spin-polarised): 18 s (324 k-points) and 52 s (726 k-points) on 16 vCPUs (AMD EPYC).", "r²SCAN single point (16 atoms, 324 k-points, spin-polarised): 34 s on 16 vCPUs (AMD EPYC).", "Together these used 28 vCPU-minutes."]}}